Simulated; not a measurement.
{"formula": "CuBe", "space_group": "Pm-3m", "property": "electron–phonon coupling and superconductivity", "method": {"name": "Harmonic phonons and their coupling to the electrons by linear response in r²SCAN, without spin–orbit coupling, and then the isotropic Eliashberg equations, with an assumed μ* of 0.13, the conventional value (arXiv:cond-mat/9604124), which we take at the phonons' root mean square energy", "program": "dft", "known_error": "In our tests on 39 superconductors it gave 0.3 to 5.5 times the measured transition temperature, and typically 1.3 times, on 20 its λ was typically 1.5 times the value inferred from experiment, and a few metals that hardly superconduct, or don't, got transitions of up to 12 K."}, "notes": ["The mesh of phonons stands for a supercell 14 Å wide. The electrons' smearing of 0.4 eV, with which the phonons were calculated, can hide a weak charge-density wave. For the sums over the Fermi surface, the phonons and their coupling were interpolated onto a much denser mesh.", "With an eighth of the points on the mesh for the Fermi surface, λ comes out within 1%. The full mesh's density of states is within 3% of the converged one. The phonons' own mesh wasn't refined. At q = (0.5, 0, 0) and q = (0.5, 0.5, 0.5) in the reciprocal axes of the cell that is given, where a distortion would double the primitive cell, the phonons are merely interpolated, so an instability there could be missed.", "A transition temperature of zero means that none was found down to 0.1 K."], "structure": {"cell": {"a": 2.673}, "sites": [["Cu", "1a", 0, 0, 0], ["Be", "1b", 0.5, 0.5, 0.5]], "relaxed_in": "r²SCAN", "starting_structure": "a measured one from the Crystallography Open Database"}, "values": {"electron_phonon_coupling_lambda": 0.32, "lambda_by_the_element_that_moves": {"Cu": 0.18, "Be": 0.14}, "three_lowest_branches_share_of_lambda_percent": 57, "most_strongly_coupled_share_of_the_zone_that_gives_half_of_lambda_percent": 39, "superconducting_temperature_K": 0.0, "superconducting_temperature_at_other_mu_star_K": {"0.10": 0.27, "0.16": 0}, "superconducting_temperature_anisotropic_K": 0.0, "sommerfeld_coefficient_with_phonon_enhancement_mJ_per_K2_per_mol_of_formula_units": 1.5, "states_of_both_spins_at_fermi_level_per_eV_per_atom": 0.23, "plasma_energy_eV": 9.7, "root_mean_square_fermi_speed_1e6_m_per_s": 1.22, "coupling_weighted_logarithmic_mean_phonon_energy_meV": 29, "coupling_weighted_root_mean_square_phonon_energy_meV": 39, "lambda_times_mean_square_phonon_energy_meV2": 500, "phonon_energy_below_which_half_of_lambda_lies_meV": 22, "highest_phonon_energy_meV": 60}, "ground_state": {"method": "r²SCAN", "program": "dft", "energy_above_hull_meV_per_atom": 0, "magnetic_order": "none"}, "run_times": {"this_property": ["r²SCAN single point (2 atoms, 500 k-points): 4 s on 4 vCPUs (AMD EPYC).", "r²SCAN relaxation, 2 runs (2 atoms): 4 s (4,394 k-points, 5 steps) and 5 s (10,976 k-points, 4 steps) on 4 vCPUs (Intel Xeon 6975P-C).", "r²SCAN DFPT electron–phonon coupling with its ground state, Boltzmann resistivity and Eliashberg equations (2 atoms, 2,916 k-points, 108-point q-mesh, 70,304-point fine k- and q-mesh): 3.7 min on 16 vCPUs (Intel Xeon).", "Together these used 60 vCPU-minutes."]}}